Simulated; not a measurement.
{"formula": "Sc4Nb2Ga3N3", "space_group": "C2/c", "property": "plasma frequency and Fermi velocity", "method": {"name": "r²SCAN", "program": "The DFT code and BoltzTraP2 26.3.1", "known_error": "In our tests on 28 metals, its plasma frequencies missed the measured ones by 13% in the median and were mostly too high, most of all in the magnets Fe and FeSn, at 1.7 and 2.6 times the measured."}, "notes": ["BoltzTraP2 interpolated the bands from 1214 irreducible k-points. The sums over the Fermi surface are at 300 K, without spin–orbit coupling. The plasma frequency is Drude's, unscreened. All electrons are taken to have one mean free path λ, which isn't calculated. Correlations that make electrons heavier are left out."], "structure": {"cell": {"a": 9.592, "b": 5.572, "c": 13.912, "beta": 103.09}, "sites": [["Sc", "8f", 0.1136, 0.079, 0.0921], ["Sc", "8f", 0.2179, 0.086, 0.4079], ["Nb", "8f", 0.0575, 0.417, 0.9221], ["Ga", "4e", 0, 0.8677, 0.25], ["Ga", "8f", 0.143, 0.4378, 0.2494], ["N", "4c", 0.25, 0.25, 0], ["N", "8f", 0.0854, 0.2432, 0.4999]], "relaxed_in": "r²SCAN", "starting_structure": "a calculated one from the Open Quantum Materials Database"}, "values": {"plasma_frequency_eV": 2.83, "rms_fermi_velocity_1e5_m_per_s": 4.46, "resistivity_times_mean_free_path_1e-16_ohm_m2": 29.0, "lowest_plasma_frequency_eV": 1.06, "highest_plasma_frequency_eV": 3.47, "resistivity_times_mean_free_path_along_best_axis_1e-16_ohm_m2": 19.6, "resistivity_times_mean_free_path_along_worst_axis_1e-16_ohm_m2": 158}, "ground_state": {"method": "r²SCAN", "program": "dft", "energy_above_hull_meV_per_atom": 123, "magnetic_order": "none"}, "notes_on_the_results": {"notes": ["The plasma frequency is 3.47 eV along b, 3.30 along a and 1.06 normal to the ab plane, with a root mean square of 2.83. On their own k-mesh, these sums have 0.23 states per eV and atom at the Fermi level.", "The resistivity times λ is 19.6 × 10⁻¹⁶ Ω m² along b, 21.6 along a and 158 normal to the ab plane, with a harmonic mean of 29.0."]}, "run_times": {"this_property": ["r²SCAN single point with band energies, 7 runs (24 atoms, 144 k-points): from 36 s (bands at 64 k-points) to 2.1 min (bands at 1,214 k-points) on 16 vCPUs, summing to 9.1 min.", "BoltzTraP2, band interpolation and Boltzmann transport, 4 runs (24 atoms, 7 bands): from 3 s (64 irreducible k-points) to 8 s (1,214 irreducible k-points) on 4 vCPUs (AMD EPYC), summing to 17 s.", "Together these used 2.5 vCPU-hours."]}}